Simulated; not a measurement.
{"formula": "CsMgPO4", "space_group": "P2_1/c", "property": "electric field gradients and quadrupole couplings", "method": {"name": "r²SCAN", "program": "dft", "known_error": "In our tests on 74 crystals, 83 quadrupole couplings of various elements lay typically 10% from the measured ones, and within 25% four times in five, though small ones can be far off."}, "notes": ["The gradients are for atoms at rest. Vzz is the tensor's principal value of largest size. A coupling is the size of eQVzz/h, for the isotope's tabulated quadrupole moment Q (Stone, IAEA, INDC(NDS)-0833, 2021). A site's number counts its element's sites in the structure's order.", "The remaining notes are on the crystal's structure and ground state.", "The gap in r²SCAN is typically 20 to 30% too narrow, by our tests."], "values": {"sites": {"Cs": {"Vzz_1e21_V_per_m2": 2.08, "asymmetry": 0.41, "isotope": "133Cs", "quadrupole_coupling_size_MHz": 0.173, "highest_NQR_line_MHz": 0.036}, "Mg": {"Vzz_1e21_V_per_m2": 0.41, "asymmetry": 0.27, "Vzz_axis": "at 42° to its shortest bond (to O)", "isotope": "25Mg", "quadrupole_coupling_size_MHz": 1.98, "highest_NQR_line_MHz": 0.585}, "P": {"Vzz_1e21_V_per_m2": 0.195, "asymmetry": 0.7}, "O1": {"Vzz_1e21_V_per_m2": 8.68, "asymmetry": 0.04, "isotope": "17O", "quadrupole_coupling_size_MHz": 5.37, "highest_NQR_line_MHz": 1.61}, "O2": {"Vzz_1e21_V_per_m2": 8.97, "asymmetry": 0.01, "isotope": "17O", "quadrupole_coupling_size_MHz": 5.55, "highest_NQR_line_MHz": 1.67}, "O3": {"Vzz_1e21_V_per_m2": 8.86, "asymmetry": 0.09, "isotope": "17O", "quadrupole_coupling_size_MHz": 5.49, "highest_NQR_line_MHz": 1.64}, "O4": {"Vzz_1e21_V_per_m2": 8.54, "asymmetry": 0.04, "isotope": "17O", "quadrupole_coupling_size_MHz": 5.29, "highest_NQR_line_MHz": 1.58}}}, "structure": {"cell": {"a": 5.52, "b": 9.015, "c": 11.031, "beta": 119.34}, "sites": [["Cs", "4e", 0.0448, 0.0027, 0.2922], ["Mg", "4e", 0.3381, 0.6799, 0.5815], ["P", "4e", 0.3272, 0.2011, 0.0852], ["O", "4e", 0.0314, 0.2424, 0.4846], ["O", "4e", 0.3328, 0.0314, 0.0857], ["O", "4e", 0.4132, 0.2423, 0.732], ["O", "4e", 0.4716, 0.7385, 0.9625]], "relaxed_in": "r²SCAN", "starting_structure": "a measured one from the Crystallography Open Database"}, "ground_state": {"method": "r²SCAN", "program": "dft", "energy_above_hull_meV_per_atom": 0, "magnetic_order": "none"}, "run_times": {"this_property": ["r²SCAN single point with electric field gradients (28 atoms, 90 k-points): 22 s on 16 vCPUs (AMD EPYC)."]}}